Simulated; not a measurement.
{"formula": "Cs2YbBrCl3", "space_group": "I4mm", "property": "relaxed structure and formation energy", "method": {"name": "r²SCAN+rVV10", "program": "our DFT code", "known_error": "On compounds with a large volume per atom in our tests, it missed measured formation enthalpies by 0.06 eV per atom and volumes by 1.7% on average. Its competing phases and elements may have used any of our builds. Put on one zero, their energies agreed within 0.13 meV per atom in nine of ten, but about one magnetic run in fifty ended in another state."}, "notes": ["A learned potential took the relaxation's first steps, and DFT finished it. No distortion of lower symmetry was looked for, except any that an order of spins or orbitals brings, so the crystal may be unstable against one.", "The values with spin–orbit coupling rest on a further run, with no atom moved. All the others leave it out. In our tests on six compounds, our DFT code and VASP differed by 0.01 eV per atom on average in the coupling's effect on the formation energy.", "The hull is built from a list of measured and predicted phases of these elements, in the same method. Most of those were relaxed by a learned potential and then loosely by DFT, which in a few left the potential's cell as it was.", "A label such as Cs1 counts that element's sites, in the structure's order.", "The formation energy is relative to bcc Cs, fcc Yb, solid Br₂ and Cl₂ molecules.", "Our list of phases has no other structure of this formula, so none was compared.", "r²SCAN binds trivalent Yb too weakly, by about 0.6 eV for each Yb atom beyond its usual error, and divalent YbCl₂ by 0.4, in our tests against measurement.", "With spin–orbit coupling a gap in r²SCAN+rVV10 is usually too narrow, so it needn't be nearer the real one than the gap without."], "structure": {"cell": {"a": 5.339, "c": 17.509}, "sites": [["Cs", "2a", 0, 0, 0], ["Cs", "2a", 0, 0, 0.2816], ["Yb", "2a", 0, 0, 0.6343], ["Br", "2a", 0, 0, 0.7998], ["Cl", "2a", 0, 0, 0.4804], ["Cl", "4b", 0, 0.5, 0.1381]], "relaxed_in": "r²SCAN+rVV10", "before_relaxation": {"source": "a calculated one from the Open Quantum Materials Database", "space_group": "I4mm", "cell": {"a": 5.372, "c": 17.82}, "sites": [["Cs", "2a", 0, 0, 0], ["Cs", "2a", 0, 0, 0.2851], ["Yb", "2a", 0, 0, 0.6357], ["Br", "2a", 0, 0, 0.7992], ["Cl", "2a", 0, 0, 0.485], ["Cl", "4b", 0, 0.5, 0.1394]]}}, "values": {"formation_energy_eV_per_atom": -2.448, "energy_above_hull_meV_per_atom": 10, "cohesive_energy_eV_per_atom": 3.76, "band_gap_eV": 0.78, "gap_is_direct": true, "least_direct_gap_eV": 0.78, "density_g_per_cm3": 4.16, "volume_Å3_per_atom": 35.65, "magnetic_order": "none", "formation_energy_with_spin_orbit_eV_per_atom": -2.43, "band_gap_with_spin_orbit_eV": 0.26, "least_direct_gap_with_spin_orbit_eV": 0.26, "dimensions_of_bonding": 3, "is_polar": true, "nearest_neighbours_Å": {"Yb–Cl": 2.67, "Yb–Br": 2.9, "Cs–Cl": 3.48, "Cs–Br": 3.51}, "neighbours": {"Cs1": "1 Br at 3.51 Å and 8 Cl (4 at 3.60 and 4 at 3.79 Å)", "Cs2": "5 Cl (1 at 3.48 and 4 at 3.67 Å) and 4 Br at 3.79 Å", "Yb": "5 Cl (4 at 2.67 and 1 at 2.69 Å) and 1 Br at 2.90 Å [YbCl₅Br octahedron]", "Br": "1 Yb at 2.90 Å and 5 Cs (1 at 3.51 and 4 at 3.79 Å)", "Cl1": "1 Yb at 2.69 Å and 5 Cs (1 at 3.48 and 4 at 3.79 Å)", "Cl2": "2 Yb at 2.67 Å (177° apart) and 4 Cs (2 at 3.60 and 2 at 3.67 Å)"}, "lowest_mixture_of_other_formulas": [{"formula": "CsYbCl3", "space_group": "Pm-3m", "share_of_atoms": 0.714, "formation_energy_eV_per_atom": -2.616, "structure_is_from": "the Materials Project"}, {"formula": "CsBr", "space_group": "Pm-3m", "share_of_atoms": 0.286, "formation_energy_eV_per_atom": -2.06, "structure_is_from": "the Materials Project"}], "energy_above_that_mixture_meV_per_atom": 10}, "notes_on_the_results": {"notes": ["Through its 1 Br and 5 Cl, Yb shares corners with 4 Yb (Yb–Cl–Yb 177°). That count leaves out Cs.", "No moments survive from a start with parallel spins.", "The band gap is direct, at Γ. r²SCAN puts ytterbium's filled 4f states too high, so the real gap may be much wider than r²SCAN's."]}, "run_times": {"relaxation_and_ground_state": ["The learned potential PET-MAD, first guess at the structure, which DFT may not use (7 atoms): 12 s on 4 vCPUs (AMD EPYC).", "Our DFT code, r²SCAN+rVV10 single point, 3 runs (7 atoms): from 11 s (75 k-points) to 29 s (36 k-points, spin-polarised) on 4 vCPUs (Intel Xeon), summing to 57 s.", "Our DFT code, r²SCAN+rVV10 relaxation (7 atoms, 64 k-points, 6 steps): 23 s on 4 vCPUs (Intel Xeon).", "Our DFT code, r²SCAN+rVV10 relaxation (7 atoms, 147 k-points, 2 steps): 5 s on 16 vCPUs (AMD EPYC).", "Our DFT code, r²SCAN+rVV10 single point with band energies, 2 runs (7 atoms, 100 k-points): 13 s (bands at 3 k-points) and 42 s (bands at 60 k-points) on 4 vCPUs (Intel Xeon).", "Our DFT code, r²SCAN+rVV10+SOC single point with band energies, 2 runs (7 atoms, 75 k-points): 6 s (bands at 7 k-points) and 12 s (with a search for the band edges over many further k-points) on 16 vCPUs.", "Together these used 16 vCPU-minutes."]}}